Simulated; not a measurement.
{"material": "amorphous Mg₀.₅Ti₀.₅O₁.₀₉N₀.₂₇ on GaN", "family": "amorphous insulators on GaN and silicon carbide", "design": {"channel": "GaN", "host": "Mg", "guest": "Ti", "share": 0.5, "nitrogen": 0.2}, "what": "one cell of amorphous Mg₀.₅Ti₀.₅O₁.₀₉N₀.₂₇", "formula": "Mg25Ti25N14O54", "method": "Quenched from the melt with the learned potential PET-MAD, which also gave the vibrations, and relaxed with its cell in r²SCAN (our DFT code). The gap with vibrations is from one snapshot, so its difference from the gap at rest is noisy. A gap is at Γ. It passes over one filled level for every 20 anions, and up to as many empty ones that are spread over fewer than ten atoms. The optical permittivity is from r²SCAN in VASP.", "check_against_measurements": {"summary": "Barriers for holes were compared with 18 photoemission values from three groups, mostly of simple oxides on GaN. A change of insulator within one group's values was 0.63 eV off, against 1.03 eV for predicting no change, but among the metal oxides alone it was hardly better than predicting no change. Barriers for electrons failed the same check (1.6 eV off, no better than no change), and oxynitrides, the interface's own dipole and the other properties are unchecked.", "properties": {"barrier for holes": {"bar": "missed, with an error in a change of 0.63 eV, where 0.5 was allowed and predicting no change gives 1.03", "least_change_taken_as_resolved": "0.65 eV"}}, "failed": {"barrier for electrons": "an error in a change of 1.63 eV, against a bar of 0.50 and 1.60 for predicting no change"}}, "known_limit": "Against 12 measured cases on GaN and SiC, ten of this method's conduction edges were within about 0.8 eV, as often high as low. MgO's was about 3 eV too low, and that of an oxide of Al and Ti 1.5 eV too high. So a change in the barrier for electrons between insulators was no better than predicting none.", "caveats": ["By our own rule, a cell is partly crystallised if its cations' strongest Bragg peak is over half a perfect crystal's. Glassy ones have 0.15 to 0.4 of it, and some lie between.", "The hybrid's gaps of these glasses can miss those of real films by about 2 eV either way. Silica's is 9.9 eV against a measured 8.9 (Afanas'ev and Stesmans, 2000), and MgO's barriers on GaN are 2.3 eV for holes and 0.1 for electrons, against a measured 1.2 and 2.8 (Supardan and colleagues, 2019)."], "quench_ps": 14.7, "partly_crystallised": false, "density_g_cm3": 3.314, "optical_permittivity_zz": 4.472, "gap_ev": {"r2scan": 2.79, "hse06": 3.823, "dielectric_dependent_pbe0": 4.351, "dielectric_dependent_pbe0_with_vibrations": 4.256}, "cations": {"Mg": {"anions_around": 4.96, "median_bond_angstrom": 2.066}, "Ti": {"anions_around": 5.08, "median_bond_angstrom": 1.941}}, "largest_force_left_ev_angstrom": 0.036, "structure_from_learned_potential": {"lattice_angstrom": [[11.326, 0.0, 0.0], [0.0, 11.326, 0.0], [0.0, 0.0, 11.326]], "sites_fractional": [["N", 0.9713, 0.2164, 0.3094], ["O", 0.4074, 0.2402, 0.4753], ["N", 0.3676, 0.9307, 0.1253], ["O", 0.6353, 0.9018, 0.8096], ["O", 0.9232, 0.957, 0.1656], ["O", 0.6092, 0.1208, 0.4856], ["O", 0.7674, 0.0196, 0.6439], ["Ti", 0.8969, 0.3663, 0.5944], ["Ti", 0.3501, 0.0531, 0.2309], ["Ti", 0.0338, 0.6833, 0.2489], ["O", 0.643, 0.3718, 0.4005], ["N", 0.7504, 0.7345, 0.6879], ["O", 0.0949, 0.3896, 0.1618], ["N", 0.762, 0.5921, 0.9237], ["Mg", 0.5077, 0.8293, 0.0374], ["O", 0.1586, 0.0215, 0.2665], ["Ti", 0.7044, 0.7375, 0.8503], ["Mg", 0.5216, 0.3987, 0.6945], ["Ti", 0.3052, 0.9778, 0.9774], ["Ti", 0.2214, 0.4409, 0.2498], ["O", 0.4075, 0.2894, 0.9284], ["Ti", 0.3933, 0.5921, 0.4565], ["Ti", 0.8819, 0.1187, 0.201], ["Mg", 0.5701, 0.5214, 0.9108], ["Ti", 0.8612, 0.2006, 0.9619], ["Ti", 0.7591, 0.0566, 0.4781], ["Mg", 0.1285, 0.7728, 0.6554], ["O", 0.7537, 0.6659, 0.4523], ["O", 0.9887, 0.5241, 0.9307], ["Mg", 0.0168, 0.3815, 0.0138], ["Mg", 0.8867, 0.1281, 0.7142], ["Mg", 0.14, 0.1579, 0.9673], ["O", 0.1481, 0.1059, 0.511], ["O", 0.4595, 0.0563, 0.9024], ["Ti", 0.7242, 0.4986, 0.3729], ["Ti", 0.3721, 0.8913, 0.513], ["Mg", 0.2859, 0.7412, 0.0736], ["O", 0.8141, 0.4678, 0.2434], ["N", 0.9858, 0.1917, 0.062], ["O", 0.5802, 0.5863, 0.31], ["Ti", 0.917, 0.6714, 0.9615], ["N", 0.3553, 0.0315, 0.648], ["Mg", 0.9626, 0.4055, 0.3074], ["N", 0.9075, 0.693, 0.1286], ["N", 0.1472, 0.7601, 0.1711], ["Mg", 0.1273, 0.2072, 0.2121], ["O", 0.261, 0.6069, 0.9559], ["O", 0.0913, 0.9323, 0.7183], ["O", 0.6509, 0.9173, 0.0747], ["Ti", 0.3966, 0.1769, 0.8202], ["Mg", 0.3033, 0.5122, 0.6697], ["Mg", 0.627, 0.061, 0.1714], ["Mg", 0.1202, 0.5972, 0.8459], ["O", 0.3879, 0.994, 0.3967], ["N", 0.1333, 0.9637, 0.9991], ["O", 0.4602, 0.5033, 0.5716], ["O", 0.064, 0.1672, 0.7233], ["Ti", 0.1805, 0.0549, 0.6798], ["O", 0.8513, 0.2079, 0.547], ["O", 0.2683, 0.6853, 0.7272], ["Mg", 0.9987, 0.9119, 0.8742], ["Ti", 0.0976, 0.9187, 0.1503], ["O", 0.0046, 0.8005, 0.354], ["O", 0.2486, 0.5758, 0.5148], ["O", 0.5166, 0.8753, 0.6166], ["O", 0.9317, 0.0156, 0.4524], ["Mg", 0.3054, 0.4313, 0.9468], ["Mg", 0.7542, 0.4966, 0.0893], ["O", 0.8286, 0.3665, 0.9956], ["O", 0.2633, 0.1575, 0.1059], ["O", 0.876, 0.0575, 0.8711], ["O", 0.8725, 0.502, 0.7005], ["O", 0.5795, 0.4789, 0.0801], ["Ti", 0.9975, 0.1725, 0.4654], ["O", 0.3427, 0.4259, 0.1251], ["Mg", 0.5479, 0.2369, 0.3619], ["O", 0.5426, 0.6943, 0.8874], ["Ti", 0.6779, 0.8785, 0.6445], ["O", 0.6569, 0.4193, 0.7974], ["O", 0.0869, 0.5383, 0.3288], ["Ti", 0.8476, 0.6249, 0.5868], ["O", 0.3513, 0.5378, 0.308], ["O", 0.8766, 0.2899, 0.7888], ["O", 0.1327, 0.4878, 0.7133], ["Ti", 0.1295, 0.3258, 0.7372], ["O", 0.9959, 0.6792, 0.577], ["Ti", 0.4768, 0.5483, 0.1853], ["O", 0.7577, 0.133, 0.0688], ["N", 0.3578, 0.8356, 0.9076], ["Mg", 0.4614, 0.9266, 0.7769], ["O", 0.4448, 0.6863, 0.1203], ["Mg", 0.0818, 0.5309, 0.5147], ["O", 0.225, 0.3095, 0.3323], ["O", 0.4152, 0.5029, 0.8145], ["N", 0.8662, 0.4743, 0.4779], ["N", 0.8212, 0.8195, 0.9459], ["O", 0.7287, 0.8044, 0.2594], ["O", 0.2165, 0.8558, 0.5232], ["O", 0.7521, 0.0917, 0.2991], ["Mg", 0.8417, 0.8188, 0.394], ["Mg", 0.6113, 0.7499, 0.378], ["Ti", 0.8074, 0.4422, 0.8423], ["Mg", 0.1024, 0.9406, 0.419], ["O", 0.1518, 0.3323, 0.9036], ["Mg", 0.2388, 0.266, 0.5013], ["O", 0.5072, 0.2232, 0.7012], ["N", 0.4834, 0.1525, 0.2173], ["Ti", 0.4671, 0.133, 0.5693], ["O", 0.7079, 0.8996, 0.4711], ["O", 0.443, 0.7487, 0.4433], ["Ti", 0.807, 0.8344, 0.1254], ["Ti", 0.3678, 0.677, 0.8505], ["Mg", 0.4068, 0.2605, 0.0994], ["O", 0.2469, 0.1019, 0.8415], ["N", 0.052, 0.334, 0.5494], ["Mg", 0.7299, 0.9804, 0.9311], ["O", 0.2754, 0.3017, 0.6801], ["O", 0.0308, 0.7406, 0.8571]]}, "structure_after_r2scan": {"lattice_angstrom": [[11.077, -0.213, -0.299], [-0.213, 11.415, -0.003], [-0.299, -0.003, 11.363]], "sites_fractional": [["N", 0.9633, 0.2162, 0.3098], ["O", 0.4194, 0.256, 0.4804], ["N", 0.4129, 0.9718, 0.1281], ["O", 0.6346, 0.888, 0.81], ["O", 0.924, 0.9511, 0.1733], ["O", 0.614, 0.1221, 0.4916], ["O", 0.7731, 0.0047, 0.6442], ["Ti", 0.8598, 0.3694, 0.5551], ["Ti", 0.3662, 0.0858, 0.2301], ["Ti", 0.0478, 0.6913, 0.2566], ["O", 0.6954, 0.3734, 0.4611], ["N", 0.7532, 0.7261, 0.6962], ["O", 0.082, 0.3901, 0.1526], ["N", 0.7531, 0.5821, 0.9319], ["Mg", 0.4999, 0.8246, 0.0556], ["O", 0.1658, 0.0351, 0.2661], ["Ti", 0.6998, 0.7261, 0.8579], ["Mg", 0.5142, 0.401, 0.6865], ["Ti", 0.3255, 0.9876, 0.9817], ["Ti", 0.2166, 0.4427, 0.2422], ["O", 0.4067, 0.2956, 0.9222], ["Ti", 0.3843, 0.6046, 0.4547], ["Ti", 0.8738, 0.111, 0.2062], ["Mg", 0.5616, 0.5128, 0.914], ["Ti", 0.8587, 0.1914, 0.9657], ["Ti", 0.7559, 0.0445, 0.4723], ["Mg", 0.1538, 0.777, 0.6267], ["O", 0.7648, 0.6659, 0.4624], ["O", 0.9701, 0.5186, 0.8998], ["Mg", 0.0158, 0.3826, 0.9949], ["Mg", 0.8773, 0.1302, 0.7183], ["Mg", 0.1454, 0.1597, 0.966], ["O", 0.1463, 0.1065, 0.5102], ["O", 0.4731, 0.06, 0.8966], ["Ti", 0.7398, 0.5071, 0.3783], ["Ti", 0.384, 0.8991, 0.4982], ["Mg", 0.1911, 0.7646, 0.0006], ["O", 0.7999, 0.4525, 0.2466], ["N", 0.989, 0.1805, 0.0645], ["O", 0.5877, 0.5706, 0.3201], ["Ti", 0.913, 0.6637, 0.9758], ["N", 0.3581, 0.0372, 0.6481], ["Mg", 0.965, 0.4053, 0.2889], ["N", 0.9117, 0.6806, 0.1396], ["N", 0.1541, 0.7796, 0.1741], ["Mg", 0.1239, 0.209, 0.2084], ["O", 0.2406, 0.6064, 0.939], ["O", 0.1038, 0.9213, 0.7129], ["O", 0.6591, 0.9061, 0.0797], ["Ti", 0.403, 0.18, 0.8166], ["Mg", 0.3065, 0.5389, 0.6681], ["Mg", 0.6084, 0.0575, 0.1634], ["Mg", 0.0904, 0.6022, 0.8074], ["O", 0.4009, 0.0164, 0.398], ["N", 0.1458, 0.9618, 0.001], ["O", 0.451, 0.5139, 0.5707], ["O", 0.0557, 0.1555, 0.7188], ["Ti", 0.1842, 0.0555, 0.6818], ["O", 0.8436, 0.1933, 0.5426], ["O", 0.2851, 0.7037, 0.7228], ["Mg", 0.0021, 0.9107, 0.868], ["Ti", 0.1009, 0.9321, 0.1514], ["O", 0.0131, 0.7929, 0.3714], ["O", 0.2386, 0.6043, 0.5134], ["O", 0.5117, 0.8751, 0.6177], ["O", 0.9249, 0.004, 0.4454], ["Mg", 0.2916, 0.4327, 0.9332], ["Mg", 0.742, 0.4764, 0.0897], ["O", 0.827, 0.3598, 0.0015], ["O", 0.2717, 0.1745, 0.1078], ["O", 0.8745, 0.0486, 0.8735], ["O", 0.8385, 0.4776, 0.6794], ["O", 0.5636, 0.4603, 0.0825], ["Ti", 0.9943, 0.1758, 0.4705], ["O", 0.3302, 0.4364, 0.1174], ["Mg", 0.5707, 0.2548, 0.3817], ["O", 0.5383, 0.6895, 0.9026], ["Ti", 0.6783, 0.8707, 0.6484], ["O", 0.6456, 0.4143, 0.804], ["O", 0.0965, 0.5409, 0.316], ["Ti", 0.849, 0.6268, 0.6051], ["O", 0.3526, 0.5335, 0.3126], ["O", 0.8693, 0.2794, 0.8076], ["O", 0.1443, 0.4808, 0.7022], ["Ti", 0.1228, 0.3161, 0.7205], ["O", 0.0097, 0.6668, 0.6291], ["Ti", 0.4724, 0.5439, 0.1878], ["O", 0.751, 0.1259, 0.0705], ["N", 0.3553, 0.8391, 0.9209], ["Mg", 0.4586, 0.9255, 0.7758], ["O", 0.4568, 0.6814, 0.1336], ["Mg", 0.079, 0.5218, 0.5245], ["O", 0.2188, 0.3136, 0.33], ["O", 0.4064, 0.508, 0.8138], ["N", 0.8987, 0.4936, 0.4627], ["N", 0.8228, 0.807, 0.9547], ["O", 0.7363, 0.7897, 0.2657], ["O", 0.2261, 0.8649, 0.5026], ["O", 0.7412, 0.0745, 0.2978], ["Mg", 0.85, 0.8271, 0.4034], ["Mg", 0.6152, 0.7423, 0.3772], ["Ti", 0.8039, 0.4314, 0.8452], ["Mg", 0.1037, 0.9535, 0.4133], ["O", 0.1427, 0.3265, 0.8919], ["Mg", 0.2445, 0.2619, 0.4946], ["O", 0.5145, 0.2276, 0.7029], ["N", 0.4991, 0.1887, 0.227], ["Ti", 0.4708, 0.138, 0.5689], ["O", 0.6976, 0.8864, 0.4722], ["O", 0.4463, 0.7554, 0.4295], ["Ti", 0.8073, 0.8255, 0.134], ["Ti", 0.3653, 0.6793, 0.862], ["Mg", 0.4248, 0.289, 0.0957], ["O", 0.2517, 0.0989, 0.8454], ["N", 0.0393, 0.3259, 0.5482], ["Mg", 0.7304, 0.9691, 0.936], ["O", 0.2689, 0.2754, 0.6776], ["O", 0.0436, 0.7426, 0.8955]]}, "run_times": ["r²SCAN and HSE06 on the channel's crystal in our DFT code (4 atoms): 11 s on 16 vCPUs (Intel Xeon).", "melt, quench and vibrations of the glass with PET-MAD, 6 runs (118 atoms): 1,905 to 3,547 s each on 4 vCPUs (AMD EPYC).", "r²SCAN relaxation of the glass in our DFT code, 6 runs (118 atoms): 216 to 549 s each on 16 vCPUs (AMD EPYC).", "levels of the glass in our DFT code, once with HSE06 and twice with dielectric-dependent PBE0, 6 runs (118 atoms): 353 to 634 s each on 16 vCPUs (AMD EPYC).", "melt and quench of the insulator on the channel with PET-MAD, 10 runs (299 atoms): 1,092 to 2,667 s each on 16 vCPUs (AMD EPYC).", "r²SCAN relaxation of the stack in our DFT code, 10 runs (389 atoms): 417 to 727 s each on 16 vCPUs (AMD EPYC, Intel Xeon)."]}